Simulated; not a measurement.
{"series": "Exchange of hydroxide, oxide or water for C₆H₆O₂, to give M(V) with 1 × catecholate, at a net charge of −1", "what_changes": "the element M", "about": "These values are gathered from the members' own records, and the series may have further members that aren't given here. A pair of members is compared in the methods that have both. The methods disagree on it if two put it in opposite orders, each by more than any stated margin, and it's otherwise too close to tell if one is within that margin. Signs are counted likewise. A percentage is null where the mean size is within the margin. Agreement between methods doesn't show that they're right.", "quantities": [{"quantity": "log₁₀ K of exchange, with 12 outer waters", "methods_and_checks": ["Single points in def2-TZVPD and SMD water, with any CCSD(T) in a local approximation (DLPNO) and near its basis limit, on B3LYP-D4's structures and vibrations of the lowest forms that a learned potential proposed, at 25 °C. Any CCSD(T) has ωB97M-V's outer waters. All methods share their arrangements, which scatter by about 6 kJ/mol a solute, so small differences between members may be chance. We found too few measured constants of this sort to check it. As a rough guide, this is the check of our binding constants. Against 553 binding constants that were measured, or follow from measured constants, ωB97M-V's values with 12 outer waters were 2.5 powers of ten off on average (50% of their mean size), with a mean error of +1.8.", {"for": ["Nb", "Ta"], "about": "The local approximation can err more for a metal's oxo ions than for other species. On seven such reactions it was within 0.04 eV of canonical CCSD(T) for four, and off by 1.0, 2.2 and 2.3 powers of ten for the rest, the last being for HMnO₄'s pKa with no outer waters, which it puts at −2.0 against the canonical −4.3 (about 50% off)."}], "members": [{"member": "V", "note": "[VO₂(OH)₂]⁻ + C₆H₆O₂ ⇌ [VO(C₆H₄O₂)(OH)₂]⁻ + H₂O. Its record lists a doubt.", "ωB97M-V": 0.1, "PBE0-D3(BJ)": -1.3, "r²SCAN-D4": 1.0}, {"member": "As", "note": "[AsO₂(OH)₂]⁻ + C₆H₆O₂ ⇌ [As(C₆H₄O₂)(OH)₄]⁻.", "ωB97M-V": -3.0, "PBE0-D3(BJ)": -5.3, "r²SCAN-D4": -3.1, "CCSD(T)": -8.2}, {"member": "Nb", "note": "[NbO(OH)₄(H₂O)]⁻ + C₆H₆O₂ ⇌ [NbO(C₆H₄O₂)(OH)₂(H₂O)]⁻ + 2 H₂O.", "ωB97M-V": 7.6, "r²SCAN-D4": 8.2}, {"member": "Sb", "note": "[Sb(OH)₆]⁻ + C₆H₆O₂ ⇌ [Sb(C₆H₄O₂)(OH)₄]⁻ + 2 H₂O.", "ωB97M-V": 4.6, "PBE0-D3(BJ)": 6.2, "r²SCAN-D4": 4.5, "CCSD(T)": 5.8}, {"member": "Ta", "note": "[TaO(OH)₄(H₂O)]⁻ + C₆H₆O₂ ⇌ [TaO(C₆H₄O₂)(OH)₂(H₂O)]⁻ + 2 H₂O.", "ωB97M-V": 7.8, "PBE0-D3(BJ)": 10.1, "r²SCAN-D4": 8.8, "CCSD(T)": 9.5}]}, {"quantity": "log₁₀ K of exchange, with no outer waters", "methods_and_checks": ["Single points in def2-TZVPD and SMD water, with any CCSD(T) in a local approximation (DLPNO) and near its basis limit, on B3LYP-D4's structures and vibrations of the lowest forms that a learned potential proposed, at 25 °C. Each species' form was chosen by ωB97M-V, allowing for outer waters, and so needn't be its lowest without them, or in another method. We found too few measured constants of this sort to check it. As a rough guide, this is the check of our binding constants. Against 553 binding constants that were measured, or follow from measured constants, ωB97M-V's values with no outer waters were 9.3 powers of ten off on average (185% of their mean size), with a mean error of +9.3.", {"for": ["V", "Nb", "Ta"], "about": "The local approximation can err more for a metal's oxo ions than for other species. On seven such reactions it was within 0.04 eV of canonical CCSD(T) for four, and off by 1.0, 2.2 and 2.3 powers of ten for the rest, the last being for HMnO₄'s pKa with no outer waters, which it puts at −2.0 against the canonical −4.3 (about 50% off)."}], "members": [{"member": "V", "note": "[VO₂(OH)₂]⁻ + C₆H₆O₂ ⇌ [VO(C₆H₄O₂)(OH)₂(H₂O)]⁻. Its record lists a doubt.", "ωB97M-V": -3.6, "PBE0-D3(BJ)": -3.3, "r²SCAN-D4": 0.0, "LC-ωPBE-D3(BJ)": -4.5}, {"member": "As", "note": "[AsO₂(OH)₂]⁻ + C₆H₆O₂ ⇌ [As(C₆H₄O₂)(OH)₄]⁻.", "ωB97M-V": -0.1, "PBE0-D3(BJ)": -0.8, "r²SCAN-D4": 1.8, "LC-ωPBE-D3(BJ)": -0.6, "CCSD(T)": -5.3}, {"member": "Nb", "note": "[NbO(OH)₄(H₂O)]⁻ + C₆H₆O₂ ⇌ [NbO(C₆H₄O₂)(OH)₂(H₂O)]⁻ + 2 H₂O.", "PBE0-D3(BJ)": 10.4, "r²SCAN-D4": 10.4, "LC-ωPBE-D3(BJ)": 10.1}, {"member": "Sb", "note": "[Sb(OH)₆]⁻ + C₆H₆O₂ ⇌ [Sb(C₆H₄O₂)(OH)₄]⁻ + 2 H₂O.", "ωB97M-V": 6.8, "PBE0-D3(BJ)": 7.2, "r²SCAN-D4": 7.1, "LC-ωPBE-D3(BJ)": 7.3, "CCSD(T)": 8.1}, {"member": "Ta", "note": "[TaO(OH)₄(H₂O)]⁻ + C₆H₆O₂ ⇌ [TaO(C₆H₄O₂)(OH)₂(H₂O)]⁻ + 2 H₂O.", "ωB97M-V": 9.0, "PBE0-D3(BJ)": 9.8, "LC-ωPBE-D3(BJ)": 9.5, "CCSD(T)": 10.7}]}, {"quantity": "the product's shortest bond from the centre to that ligand, in Å", "methods_and_checks": ["B3LYP-D4 in C-PCM water, with no outer waters. Each species' form was chosen by ωB97M-V, allowing for outer waters, and so needn't be its lowest without them, or in another method."], "members": [{"member": "V", "note": "In [VO(C₆H₄O₂)(OH)₂(H₂O)]⁻.", "B3LYP-D4": 1.944}, {"member": "As", "note": "In [As(C₆H₄O₂)(OH)₄]⁻.", "B3LYP-D4": 1.901}, {"member": "Nb", "note": "In [NbO(C₆H₄O₂)(OH)₂(H₂O)]⁻.", "B3LYP-D4": 2.071}, {"member": "Sb", "note": "In [Sb(C₆H₄O₂)(OH)₄]⁻.", "B3LYP-D4": 2.057}, {"member": "Ta", "note": "In [TaO(C₆H₄O₂)(OH)₂(H₂O)]⁻.", "B3LYP-D4": 2.074}]}]}